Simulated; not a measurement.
{"formula": "Bi4V2O11", "space_group": "Cm", "property": "electric field gradients and quadrupole couplings", "method": {"name": "r²SCAN", "program": "dft", "known_error": "In our tests on 74 crystals, 83 quadrupole couplings of various elements lay typically 10% from the measured ones, and within 25% four times in five, though small ones can be far off."}, "notes": ["The gradients are for atoms at rest. Vzz is the tensor's principal value of largest size. A coupling is the size of eQVzz/h, for the isotope's tabulated quadrupole moment Q (Stone, IAEA, INDC(NDS)-0833, 2021, and for Bi arXiv:2503.19488). A site's number counts its element's sites in the structure's order. The gradients are calculated with harder PAW data than usual, which can change the gradients at elements other than Bi by about a tenth.", "Spin–orbit coupling is left out, which can move the gradients at and beside Bi. In our tests it moved some heavy elements' by next to nothing, and Bi's in Bi₂Se₃ by over half.", "The remaining notes are on the crystal's structure and ground state.", "With spin–orbit coupling a gap in r²SCAN is usually too narrow, so it needn't be nearer the real one than the gap without."], "caution": "Some of these results are doubtful; see the notes after them.", "structure": {"cell": {"a": 6.054, "b": 14.491, "c": 5.967, "beta": 101.22}, "sites": [["Bi", "4b", 0, 0.1653, 0], ["Bi", "4b", -0.0071, 0.3308, 0.5028], ["V", "2a", 0.4486, 0, 1.0067], ["V", "2a", 0.9811, 0, 0.5337], ["O", "2a", 0.0846, 0, 0.2999], ["O", "2a", 0.2053, 0, 0.7801], ["O", "2a", 0.6775, 0, 0.899], ["O", "4b", 0.2113, 0.2482, 0.8309], ["O", "4b", 0.1438, 0.234, 0.3171], ["O", "4b", 0.3372, 0.3993, 0.5449], ["O", "4b", 0.4376, 0.0995, 0.1566]], "relaxed_in": "r²SCAN", "starting_structure": "a calculated one from the Materials Project"}, "values": {"sites": {"Bi1": {"Vzz_1e21_V_per_m2": -39.0, "asymmetry": 0.4, "Vzz_axis": "at 34° to its shortest bond (to O)", "isotope": "209Bi", "quadrupole_coupling_size_MHz": 398, "highest_NQR_line_MHz": 65.4}, "Bi2": {"Vzz_1e21_V_per_m2": -54.5, "asymmetry": 0.23, "Vzz_axis": "towards a neighbouring O", "isotope": "209Bi", "quadrupole_coupling_size_MHz": 556, "highest_NQR_line_MHz": 92.3}, "V1": {"Vzz_1e21_V_per_m2": 4.12, "asymmetry": 0.23, "isotope": "51V", "quadrupole_coupling_size_MHz": 5.18, "highest_NQR_line_MHz": 1.1}, "V2": {"Vzz_1e21_V_per_m2": 4.44, "asymmetry": 0.08, "isotope": "51V", "quadrupole_coupling_size_MHz": 5.58, "highest_NQR_line_MHz": 1.19}, "O1": {"Vzz_1e21_V_per_m2": -1.69, "asymmetry": 0.92, "isotope": "17O", "quadrupole_coupling_size_MHz": 1.04, "highest_NQR_line_MHz": 0.28}, "O2": {"Vzz_1e21_V_per_m2": 4.28, "asymmetry": 0.44, "isotope": "17O", "quadrupole_coupling_size_MHz": 2.65, "highest_NQR_line_MHz": 0.768}, "O3": {"Vzz_1e21_V_per_m2": 1.59, "asymmetry": 0.81, "isotope": "17O", "quadrupole_coupling_size_MHz": 0.985, "highest_NQR_line_MHz": 0.269}, "O4": {"Vzz_1e21_V_per_m2": -6.63, "asymmetry": 0.83, "isotope": "17O", "quadrupole_coupling_size_MHz": 4.1, "highest_NQR_line_MHz": 1.12}, "O5": {"Vzz_1e21_V_per_m2": -8.74, "asymmetry": 0.65, "isotope": "17O", "quadrupole_coupling_size_MHz": 5.41, "highest_NQR_line_MHz": 1.52}, "O6": {"Vzz_1e21_V_per_m2": -4.93, "asymmetry": 0.43, "isotope": "17O", "quadrupole_coupling_size_MHz": 3.05, "highest_NQR_line_MHz": 0.886}, "O7": {"Vzz_1e21_V_per_m2": -5.07, "asymmetry": 0.5, "isotope": "17O", "quadrupole_coupling_size_MHz": 3.14, "highest_NQR_line_MHz": 0.9}}}, "ground_state": {"method": "r²SCAN", "program": "dft", "energy_above_hull_meV_per_atom": 39, "magnetic_order": "none"}, "notes_on_the_results": {"notes": ["By Löwdin's projections, Bi1's p orbital along the axis of Vzz holds 0.61 electrons, and the two across it 0.49 each on average; Bi2's p orbital along the axis of Vzz holds 0.62 electrons, and the two across it 0.50 each on average. These counts move charge from anions to cations, so they compare only between sites with like neighbours, and to about 0.03 electron. In our tests an imbalance of under 0.2 electron followed the gradient poorly.", "Where the asymmetry is near 1, Vzz's sign and axis say little.", "The remaining notes are on the crystal's structure and ground state.", "The crystal's relaxation moved far from the starting structure.", "Such an estimate is often off by about 10 meV per atom. The estimate rests on a structure that a learned potential relaxed, and DFT didn't.", "Another structure of this formula, one from the Materials Project in space group P2_1/c, lies 34 meV per atom below the crystal.", "Without spin–orbit coupling, a wide gap in r²SCAN of an oxide of Bi is typically within about 10% of the measured edge of absorption."]}, "run_times": {"this_property": ["r²SCAN single point with electric field gradients (17 atoms, 160 k-points, 800 eV cutoff): 35 s on 16 vCPUs (AMD EPYC).", "r²SCAN single point (17 atoms, 160 k-points): 16 s on 16 vCPUs (AMD EPYC).", "Together these used 14 vCPU-minutes."]}}